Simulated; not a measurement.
{"formula": "AgScS2", "space_group": "P-3m1", "property": "point defect", "of": {"defect": "N on S's site"}, "method": {"name": "HSE06 supercell at one k-point, with the atoms held where r²SCAN left them after a search in PBEsol, and corrected for its size", "program": "VASP 6.6.1, with our DFT code for the band gap and the permittivities, and pydefect 0.10.1 for the correction"}, "notes": ["Charges from +1 to −1 were calculated, in a supercell of 48 atoms whose images lie 9.8 Å apart. There, at one mean-value k-point, away from Γ, VASP relaxed ten defect structures with PBEsol, and then, with r²SCAN, the best at each charge that the defect held. A relaxation stops, often at its first step in the second functional, once it is predicted to gain under 4 meV more in the first or 8 meV in the second, and that gain is counted. One that runs out of steps may have up to 50 meV left. The size correction (after Kumagai and Oba) uses a static permittivity of 15 to 30 by axis.", "Only the nearest neighbours are listed, so longer bonds may be left out.", "The remaining notes are on the crystal's structure and ground state.", "r²SCAN puts Cu's and Ag's filled d levels too high, so such a compound's gap is typically 0.6 to 1.1 eV too narrow, and can close."], "caution": "Some of these results are doubtful; see the notes after them.", "structure": {"cell": {"a": 3.718, "c": 6.434}, "sites": [["Ag", "1a", 0, 0, 0], ["Sc", "1b", 0, 0, 0.5], ["S", "2d", "1/3", "2/3", 0.2739]], "relaxed_in": "r²SCAN", "starting_structure": "a calculated one from the Open Quantum Materials Database"}, "values": {"host_band_gap_eV": 1.94, "stable_charges": [1, -1], "further_charges_may_be_stable": true, "transition_levels": [{"charges": "+1/-1", "above_valence_band_eV": 0.1, "below_conduction_band_eV": 1.83}]}, "ground_state": {"method": "r²SCAN", "program": "our DFT code", "energy_above_hull_meV_per_atom": 0, "magnetic_order": "none"}, "notes_on_the_results": {"notes": ["VASP then ran HSE06 on three of the defect's structures and on the perfect cell, with the atoms held. Those are the states that were stable in r²SCAN or might become so, and the hybrid hasn't tested any other charge. The valence-band top is the perfect cell's highest level, moved by r²SCAN's step from its k-point to the true top, and the gap of 1.9 eV is HSE06's by our DFT code.", "As the Fermi level rises through the gap, the defect's charge goes from +1 to −1. (+1/−1) lies 0.10 eV above the valence-band top and 1.83 eV below the conduction-band bottom. It takes more than one electron at once, but there the charge 0 lies 0.09 eV higher by a hydrogen-like estimate, so near that a negative U isn't shown.", "Counting from the valence-band top, the study from r²SCAN's energies, in the same gap, has (0/−1) shallow, about 0.012 eV from the valence-band top by a hydrogen-like model.", "At a charge of −1, it has 3 Sc at 2.12 Å and 2 Ag at 2.32 to 2.35 Å, where S had 3 Sc at 2.59 Å and 3 Ag at 2.78 Å (of which 1 Ag is now 3.72 Å away), and lies 0.6 Å off the site, and 2 Ag atoms have moved 1.5 Å off their sites. At a charge of +1, it has 1 S at 1.77 Å and 3 Sc at 2.12 to 2.25 Å, where S had 3 Sc at 2.59 Å and 3 Ag at 2.78 Å (of which 3 Ag are now 3.85 to 4.31 Å away), and lies 1.5 Å off the site.", "In HSE06 some of the charge is in a band at a charge of 0, so that state is left out.", "A charge of 0 came out stable in r²SCAN, and here its energy is only an estimate, so the level that skips it may be false.", "The level (+1/−1) lies so near the valence-band top that the charge +1 may not be stable.", "Another form of this crystal is 4 meV per atom lower, so this one may be unstable to a distortion that this supercell can't hold."], "on_the_method": {"known_error": "Only two deep acceptors' levels were checked, which were 0.06 and 0.13 eV deeper than measured."}}, "run_times": {"this_property": ["Our DFT code, r²SCAN single point (4 atoms, 144 k-points): 7 s on 4 vCPUs (Intel Xeon).", "Our DFT code, HSE06 single point with band energies (4 atoms, 243 k-points, bands at 3 k-points): 30 s on 16 vCPUs (Intel Xeon).", "Our DFT code, r²SCAN single point with band energies (4 atoms, 288 k-points, bands at 4 k-points): 8 s on 4 vCPUs (Intel Xeon).", "Our DFT code, r²SCAN DFPT Γ-point phonons, permittivity and Born charges with their ground state (4 atoms, 243 k-points, further k-points of its own for the field's response): 41 s on 4 vCPUs (AMD EPYC).", "Our DFT code, r²SCAN DFPT Γ-point phonons with their ground state (4 atoms, 972 k-points): 13 s on 16 vCPUs (AMD EPYC).", "pydefect, finite-size charge corrections, 10 runs: 2 s each on 4 vCPUs, summing to 20 s.", "Its runs, timed or not, include those on the perfect crystal, and the semilocal search for the defect's structures."]}}